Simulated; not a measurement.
{"formula": "Nb3Cr3C", "space_group": "Fd-3m", "property": "electric field gradients and quadrupole couplings", "method": {"name": "r²SCAN", "program": "dft", "known_error": "In our tests on 74 crystals, 83 quadrupole couplings of various elements lay typically 10% from the measured ones, and within 25% four times in five, though small ones can be far off."}, "notes": ["The gradients are for atoms at rest. Vzz is the tensor's principal value of largest size. A coupling is the size of eQVzz/h, for the isotope's tabulated quadrupole moment Q (Stone, IAEA, INDC(NDS)-0833, 2021). A site's number counts its element's sites in the structure's order.", "The remaining notes are on the crystal's structure and ground state.", "r²SCAN puts the magnetic metals Cr, Fe and Co too low in energy beside many of their compounds, so one that has been made can seem unstable, most of all where that element is among its competing phases."], "caution": "Some of these results are doubtful; see the notes after them.", "structure": {"origin_choice": 2, "cell": {"a": 11.498}, "sites": [["Nb", "48f", 0.4326, 0.125, 0.125], ["Cr", "16c", 0, 0, 0], ["Cr", "32e", 0.2034, 0.2034, 0.2034], ["C", "16d", 0.5, 0.5, 0.5]], "relaxed_in": "r²SCAN", "starting_structure": "a calculated one from the Materials Project"}, "values": {"sites": {"Nb": {"Vzz_1e21_V_per_m2": -7.15, "asymmetry": 0.48, "Vzz_axis": "along ⟨110⟩", "isotope": "93Nb", "quadrupole_coupling_size_MHz": 55.4, "highest_NQR_line_MHz": 9.05}, "Cr1": {"Vzz_1e21_V_per_m2": -1.26, "asymmetry": 0.0, "isotope": "53Cr", "quadrupole_coupling_size_MHz": 4.56, "highest_NQR_line_MHz": 2.28}, "Cr2": {"Vzz_1e21_V_per_m2": -2.81, "asymmetry": 0.0, "isotope": "53Cr", "quadrupole_coupling_size_MHz": 10.2, "highest_NQR_line_MHz": 5.1}, "C": {"Vzz_1e21_V_per_m2": -0.01}}}, "ground_state": {"method": "r²SCAN", "program": "dft", "energy_above_hull_meV_per_atom": 139, "magnetic_order": "none"}, "notes_on_the_results": {"notes": ["By Löwdin's projections, Nb's d orbitals hold 4.15 electrons, and dxy + dx²−y² − (dxz + dyz)/2 − dz² is +0.07, with z along the axis of Vzz. These counts move charge from anions to cations, so they compare only between sites with like neighbours, and to about 0.03 electron. A positive imbalance makes Vzz more positive, but uneven p orbitals, which aren't counted, often outweigh it.", "At Cr1, Cr2 and C, a coarser mesh of k-points may change the gradient by up to a quarter, or by 0.04 × 10²¹ V/m² where it is small.", "At C the asymmetry comes out as 0.00. Only Vzz is given as a value, and it shows only that the gradient is near zero, since in a metal so small a one may be mostly the k-mesh's noise."]}, "run_times": {"this_property": ["r²SCAN single point with electric field gradients (28 atoms, 7×7×7 k-mesh): 11 s on 16 vCPUs (AMD EPYC).", "r²SCAN single point with electric field gradients (28 atoms, 5×5×5 k-mesh): 17 s on 4 vCPUs (AMD EPYC).", "r²SCAN single point (28 atoms, 6×6×6 k-mesh): 40 s on 4 vCPUs (AMD EPYC).", "Together these used 6.7 vCPU-minutes."]}}